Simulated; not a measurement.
{"fragment": "SiH3SiH2", "formula": "Si2H5", "covered_by": "CO*, 10 in the cell, or 8.6 a nm²", "face": "NiSi(111)", "about": "Part of a network of reactions for the thermal atomic layer deposition of NiSi on itself. The slab was cut from the crystal at rev-vdW-DF2's lattice (a = 5.156, b = 3.364, c = 5.600 Å), and is 8.2 Å thick, with its lowest 57% of atoms held and Ni and Si outermost. In rev-vdW-DF2 it had the lowest surface energy, by only 1 to 3%, of 39 endings of 9 low-index faces that aren't polar, each in its smallest cell, at chemical potentials midway between those of the film's equilibria with its two neighbouring solids. In rev-vdW-DF2's tests of this slab with Cl, CO and an adatom, a finer k-mesh than the energies' moved an energy of adsorption by up to 0.01 eV (0.8%), a wider cell (where the site was the same) by 0.009 eV (0.7%), and more held layers by 0.03 eV (2.3%), where the percentages are of those energies' mean size.", "method": "Plane-wave PAW DFT in our DFT code. rev-vdW-DF2 made the structures and vibrations, from starts that learned potentials proposed, and r²SCAN+rVV10, optB88-vdW and RPBE are single points on those structures. optB88-vdW is close kin to rev-vdW-DF2, so their agreement shows little. RPBE has no dispersion, so it binds large fragments too weakly, to the slab and to each other. A star marks what is adsorbed. Energies are electronic, with no zero-point energy unless they say so. PET-MAD ran with D3 dispersion. The slab is Ni42Si48, with its lowest 51 atoms held, in a cell of 1.16 nm² by 27.5 Å, with a dipole correction. Its k-mesh is 2×2 shifted for structures and 3×3 shifted for energies, which are extrapolated from a Gaussian smearing of 0.2 eV. Each energy had a search for lower electronic states. rev-vdW-DF2's also tested for a magnet, and the other methods have spin only where it found one. In a bond or a structure the slab's atoms are marked (s) and the layer's (l), and z is from the slab's highest atom under the layer alone. Atoms count as bonded within 1.22 times the sum of their covalent radii plus 0.1 Å, and hollows of different stacking aren't told apart. Wavenumbers are with the slab held still, so by the reduced mass the stretch of a bond to one of its atoms is too low, by up to about half where that atom is much the lighter. The layer is held still too, so the stretch of a heavy atom's bond to one of its light atoms can be several times too low. The layer's copies are spectators, and whatever the equation names is added to them. Every structure has that same count, which stay whole on the slab but are arranged anew, and its energy is taken against the layer alone, as its own search arranged it, which needn't be the lowest way. What is added can squeeze the spectators into the rest of a small cell, which can cost more than on a wide face at this coverage. Only a metal atom that is added, bare or in a complex, may bond to spectators, and not if one of its ligands is their like. Any other bond to one counts as another species, and so as another step. Whether such a layer would form, or last at a process's temperature, isn't tested here.", "the_layer_alone_in_rev-vdW-DF2": {"copies_by_their_bonds": {"C to 1 Ni": 6, "C to 2 Si": 2, "C to 1 Ni and 3 Si; O to 1 Si": 2}, "it_rebuilds_the_face": "It moves atoms of the slab by up to about 0.8 Å."}, "known_errors": ["Against 9 binding energies of H, O and small molecules on Ru, Rh and Ir, derived from measurements, the mean absolute error was 0.33 eV (29% of the mean size) in rev-vdW-DF2, 0.49 (43%) in r²SCAN+rVV10, 0.33 (29%) in optB88-vdW and 0.29 (25%) in RPBE. In rev-vdW-DF2, all of them were too strong. RPBE's error is mostly that of NH₃ and two alkanes, which it binds too weakly or not at all. In rev-vdW-DF2, 7 differences between them of over 0.2 eV (0.61 on average) were 25% off, and 100% had the right sign. So rev-vdW-DF2 missed our pass mark (0.2 eV and 25%, with differences under 50% off and 85% right in sign). Trends between faces are barely tested. No measured case had a halogen, a precursor or a large ligand, or was on Mo or a compound.", "That check is of clean faces. Among spectators only two values were checked, water's binding among O on Ru and CO's barrier to burning among O on Rh (with 0.44 of a layer, against the measured 0.5), and the mean absolute error was 0.18 eV (20% of the mean size) in rev-vdW-DF2, 0.33 (37%) in r²SCAN+rVV10, 0.18 (21%) in optB88-vdW and 0.27 (30%) in RPBE. These are too few for a pass.", "A lower arrangement may exist. A fragment that is no step's reactant has seldom had such a start.", "Of 161 random states and tops on covered faces, a search twice as long from another seed found one lower by over 0.1 eV for 29 (18%), by 1.12 eV at most, and only a higher one for 25. It found one for 1 of the 2 that had none.", "In 14 random cases with no spin in the narrower cells, VASP's r²SCAN+rVV10 gave the saddles' heights over their two ends within 0.008 eV of this program's on average (1.0% of their mean size), and 0.04 eV at worst."], "search": "The learned potential PET-MAD relaxed 118 starts, and then 64 changes to the lowest. Some were set aside, as it bonded to a spectator (26 starts); two spectators came within bonding distance (9 starts); it broke up (1 start). Another learned potential relaxed the lowest again. DFT relaxed 4 of the proposed structures.", "reaction": "2 SiH4(g) → SiH3SiH2* + 1.5 H2(g)", "its_energy_eV": {"covered": {"r²SCAN+rVV10": 0.34, "optB88-vdW": 0.15, "RPBE": 1.15, "signs": "agree"}, "clean": {"rev-vdW-DF2": -0.99, "r²SCAN+rVV10": -1.07, "optB88-vdW": -1.01, "RPBE": -0.38}}, "rise_from_the_clean_face_eV": {"r²SCAN+rVV10": 1.41, "optB88-vdW": 1.16, "RPBE": 1.53, "signs": "agree"}, "in_rev-vdW-DF2": {"bonded": "Si to 1 Si", "bonded_on_the_clean_face": "Si to 1 Si", "bonds_to_the_slab_Å": {"Si1–Si(s)": [2.41]}, "own_bonds_Å": {"Si1–H2": 1.49, "Si1–H3": 1.49, "Si1–Si4": 2.36, "Si4–H5": 1.49, "Si4–H6": 1.48, "Si4–H7": 1.5}, "bader_charge_e": 0.21, "bader_charges_e": {"Si1": 1.26, "H2": -0.62, "H3": -0.64, "Si4": 2.1, "H5": -0.62, "H6": -0.62, "H7": -0.64}, "work_function_eV": {"the_layer_alone": 5.61, "with_it": 5.33}, "wavenumbers_cm-1": "63 79 123 171 196 238 334 425 493 505 659 701 844 908 918 920 2143 2162 2198 2203 2219", "to_the_nearest_spectators_Å": ["H3–C(l) 2.43", "H5–O(l) 2.65", "H3–C(l) 2.72"], "structure_Å": "Si1 0.00 0.00 2.34; H2 0.47 -1.31 2.89; H3 -1.46 -0.21 2.17; Si4 0.18 1.62 4.05; H5 -0.86 2.66 3.87; H6 1.53 2.22 4.21; H7 -0.16 0.80 5.25; Si(s) 0.98 0.07 0.14; C(l) -3.22 1.39 1.65; O(l) -2.05 4.52 2.39; C(l) -3.41 -1.88 1.27"}, "notes_on_the_results": {"doubts": ["SiH3SiH2*, with the layer, moves an atom of the slab by about 1.03 Å, so it doesn't simply lie on the face as that was cut."]}, "run_times": ["a search for a fragment's layers with the learned potential PET-MAD (132 atoms): 4,384 s on 16 vCPUs (AMD EPYC).", "anneals by molecular dynamics, and relaxations with a learned potential, and not DFT (110 atoms): 133 s on one shared H100.", "relaxations with a learned potential, and not DFT, 2 runs (110 to 117 atoms): 2 s each on one shared H100.", "rev-vdW-DF2 relaxation of a slab in our DFT code, 9 runs (110 to 117 atoms): 96 to 629 s each on 16 vCPUs (AMD EPYC, Intel Xeon).", "rev-vdW-DF2 single point on a slab in our DFT code, with a search for lower electronic states, 4 runs (110 to 117 atoms): 45 to 529 s each on 16 vCPUs (AMD EPYC, Intel Xeon).", "a search for a fragment's poses with the learned potential PET-MAD (97 atoms): 269 s on 16 vCPUs (AMD EPYC).", "a search for a fragment's poses among spectators with the learned potential PET-MAD (117 atoms): 1,034 s on 16 vCPUs (Intel Xeon).", "r²SCAN+rVV10 single point on a slab in our DFT code, with a search for lower electronic states, 2 runs (110 to 117 atoms): 185 to 196 s each on 16 vCPUs (AMD EPYC).", "optB88-vdW single point on a slab in our DFT code, with a search for lower electronic states, 2 runs (110 to 117 atoms): 80 to 102 s each on 16 vCPUs (AMD EPYC).", "RPBE single point on a slab in our DFT code, with a search for lower electronic states, 2 runs (110 to 117 atoms): 52 to 96 s each on 16 vCPUs (AMD EPYC, Intel Xeon).", "rev-vdW-DF2 force constants of an adsorbate by finite differences in our DFT code, 2 runs (117 atoms): 267 to 844 s each on 16 vCPUs (AMD EPYC, Intel Xeon)."]}